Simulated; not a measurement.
{"series": "Exchange of hydroxide, oxide or water for HF, to give W(VI) with 7 × fluoride, at a net charge of q", "what_changes": "the net charge q, by protons", "about": "These values are gathered from the members' own records, and the series may have further members that aren't given here. A pair of members is compared in the methods that have both. The methods disagree on it if two put it in opposite orders, each by more than any stated margin, and it's otherwise too close to tell if one is within that margin. Signs are counted likewise. A percentage is null where the mean size is within the margin. Agreement between methods doesn't show that they're right.", "quantities": [{"quantity": "log₁₀ K of exchange, with no outer waters", "methods_and_checks": ["Single points in def2-TZVPD and SMD water, with any CCSD(T) in a local approximation (DLPNO) and near its basis limit, on B3LYP-D4's structures and vibrations of the lowest forms that a learned potential proposed, at 25 °C. Each species' form was chosen by ωB97M-V, allowing for outer waters, and so needn't be its lowest without them, or in another method. We found too few measured constants of this sort to check it. As a rough guide, this is the check of our binding constants. Against 553 binding constants that were measured, or follow from measured constants, ωB97M-V's values with no outer waters were 9.3 powers of ten off on average (185% of their mean size), with a mean error of +9.3.", "The local approximation can err more for a metal's oxo ions than for other species. On seven such reactions it was within 0.04 eV of canonical CCSD(T) for four, and off by 1.0, 2.2 and 2.3 powers of ten for the rest, the last being for HMnO₄'s pKa with no outer waters, which it puts at −2.0 against the canonical −4.3 (about 50% off)."], "members": [{"member": "q = −1", "note": "[WF₆(OH)]⁻ + HF ⇌ [WF₇]⁻ + H₂O.", "ωB97M-V": 2.1, "PBE0-D3(BJ)": 1.9, "r²SCAN-D4": 2.9, "LC-ωPBE-D3(BJ)": 2.7, "CCSD(T)": 1.5}, {"member": "q = −2", "note": "[WOF₆]²⁻ + HF ⇌ [WF₇(OH)]²⁻.", "ωB97M-V": -15.8, "PBE0-D3(BJ)": -16.6, "r²SCAN-D4": -13.0, "LC-ωPBE-D3(BJ)": -17.0}]}, {"quantity": "the product's shortest bond from the centre to that ligand, in Å", "methods_and_checks": ["B3LYP-D4 in C-PCM water, with no outer waters. Each species' form was chosen by ωB97M-V, allowing for outer waters, and so needn't be its lowest without them, or in another method."], "members": [{"member": "q = −1", "note": "In [WF₇]⁻.", "B3LYP-D4": 1.898}, {"member": "q = −2", "note": "In [WF₇(OH)]²⁻.", "B3LYP-D4": 1.943}]}]}